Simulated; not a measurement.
{"formula": "FrSnS3", "space_group": "P-1", "property": "refractive index and optical absorption", "method": {"name": "r²SCAN+rVV10 by independent particles, moved to HSE06's gap, without excitons, local fields, phonons or spin–orbit coupling", "program": "dft", "known_error": "In our tests on 54 crystals with direct gaps over 1.2 eV, it missed the refractive index measured below the gap by 3% on average, while Abbe numbers were about a quarter too high, and absorption near the edge was often only half the measured."}, "notes": ["Local fields, which are strong in a molecule or a molecular ion, would lower the index most along its bonds, and can halve the birefringence.", "The onsets share the error of HSE06's gap. In our tests on 150 semiconductors to which it gave 1 to 4 eV, HSE06 missed the measured gap by 0.3 eV on average, and was up to about 1 eV too narrow in ionic ones.", "Coordinates of k are in the reciprocal axes of the conventional cell.", "The remaining notes are on the crystal's structure and ground state.", "Nearly all the compounds of Fr from which the hull is built are copies of like elements' compounds, so a missing competing phase is likelier than usual.", "The gap in r²SCAN+rVV10 is typically 20 to 30% too narrow, by our tests."], "structure": {"cell": {"a": 6.831, "b": 7.164, "c": 7.698, "alpha": 93.82, "beta": 115.42, "gamma": 109.34}, "sites": [["Fr", "2i", 0.2316, 0.179, 0.3724], ["Sn", "2i", 0.2238, 0.5148, 0.9263], ["S", "2i", 0.1685, 0.6063, 0.6054], ["S", "2i", 0.2159, 0.6964, 0.1998], ["S", "2i", 0.344, 0.2312, 0.9495]], "relaxed_in": "r²SCAN+rVV10", "starting_structure": "a guess, made by putting other elements into another crystal's structure, with its cell estimated from like compounds, by learned potentials and a fit to DFT's volumes"}, "values": {"refractive_index_at_long_wavelengths": 2.21, "electronic_permittivity": 4.87, "refractive_index_at_589_nm": 2.33, "refractive_index_at_589_nm_by_polarisation": {"at 5° from b": 2.15, "at 25° from a": 2.37, "at 50° from c": 2.45}, "birefringence_at_long_wavelengths": 0.244, "birefringence_at_589_nm": 0.308, "abbe_number": 12, "onset_of_direct_absorption_at_1_per_μm_eV": 2.94, "onset_above_band_gap_eV": 0.19, "onset_of_direct_absorption_at_10_per_μm_eV": 3.55, "direct_absorption_at_589_nm_per_μm": 0, "efficiency_of_an_ideal_solar_cell_0.5_μm_thick_by_direct_absorption_percent": 4.5}, "ground_state": {"method": "r²SCAN+rVV10", "program": "dft", "energy_above_hull_meV_per_atom": 0, "magnetic_order": "none"}, "notes_on_the_results": {"notes": ["Every transition is moved up by 0.71 eV, which makes the least direct gap 2.87 eV, as in HSE06. The band gap in HSE06 is 2.75 eV, and without phonons nothing is absorbed between the two.", "The transition across r²SCAN+rVV10's least direct gap, at the zone-boundary point k = (0, 0.5, 0), is weak: its Kane energy 2|p|²/m is 0.06 eV, as a mean over polarisations. The first transition at that point whose mean Kane energy is 1 eV or more lies 1.54 eV higher.", "Some polarisation reaches 1 per μm at 2.90 eV, and at 3.44 eV all of them do, a spread of 0.54 eV. The first polarisation lies at 23° from c and the last at 41° from b, 87° apart.", "Up to 10 eV, the mean ε₂, smoothed by 0.1 eV, has peaks of 3.1 at 3.7 eV, 3.9 at 4.7 eV, 7.4 at 6.4 eV and 5.4 at 8.5 eV.", "Sunlight (AM1.5G) offers 3.5 mA/cm² above the band gap of 2.75 eV, of which a film 500 nm thick on a mirror, with no reflection at its front, absorbs 2.0 by direct transitions. With only the radiative loss of a perfect absorber with that gap, a film's efficiency would be 4.5%."]}, "run_times": {"this_property": ["HSE06 single point with band energies (10 atoms, 36 k-points, bands at 6 k-points): 16 s on 16 vCPUs (Intel Xeon).", "r²SCAN+rVV10 single point with independent-particle optics, 2 runs (10 atoms, 60 k-points): 54 s (1 k-point for the optics, 20 empty bands) and 10 min (55 empty bands, k·p interpolation between the k-points) on 4 vCPUs (Intel Xeon).", "Together these used 48 vCPU-minutes."]}}